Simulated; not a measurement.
{"material": "amorphous Si₇₆N₂₄ at 2.463 g/cm³", "nominal_atomic_percent": {"N": 24.0, "Si": 76.0}, "how_its_cells_were_made": "Learned potentials (NEPs) cooled 6 melts of about 100 atoms (starting temperature 2700 to 3400 K) at 4.8 to 21 K/ps, at the stated density. Of several coolings of each, the amorphous one of lowest energy was annealed by the learned potential PET-MAD. The amorphous ones were 6 from NEP89. VASP, in r²SCAN+rVV10 without spin, then relaxed each glass's atoms at 0 K. Springs hindered gas molecules from forming while it was hot. The density is an input. So fast a quench leaves far more dangling bonds than a real film has, and the composition may really crystallise or unmix.", "cells": 6, "density": {"method": "It's an input.", "g_per_cm3": 2.46}, "pressure": {"method": "The static pressure at that density, in r²SCAN+rVV10 by our DFT code.", "known_error": "It was within 1.5 GPa of VASP's in 19 films. It depends on the quench, and isn't a prediction of a deposited film's stress.", "gpa": -1.0}, "thermal_conductivity": {"method": "Calculated by the harmonic theory of Allen and Feldman, in r²SCAN+rVV10 without spin, by our plane-wave PAW DFT code. That relaxed each cell's atoms again at its volume, to 0.003 eV/Å, and found its force constants by perturbation theory, at 500 eV and the k-point (¼, ¼, ¼). They were interpolated to 4×4×4 wavevectors, with the long-ranged forces of the Born charges. Those forces are left out in cells 2, 4, 5 and 6, where the filled and empty levels at that k-point, which may be a defect's, lie within 0.5 eV, and the levels there are smeared by 0.05 eV. A mode's diffusivity sums its couplings to the others by the heat flux, and we gave that sum's delta function a Gaussian's standard deviation of 1.2 to 1.3 meV, which is four spacings of the lower half of the modes. The modes have Bose–Einstein statistics, and the structure is frozen at every temperature. Anharmonicity, the long free paths of sound waves, any electrons' heat and a film's interfaces are left out.", "known_error": "It failed its check, and can read far too low. For 17 films of silicon nitride, silicon and carbon at room temperature, it gave a median 0.7 of the measured value, and 0.4 to 1.0 for eight in ten. It told them apart no better than one constant does. Hydrogenated silicon came out at a third of the measured value, and a bulk diamond-like carbon at under a tenth. Three carbon films read 0.8 to 1.5 at room temperature, and 0.4 to 0.9 at 100 K.", "numerical_tests": "In tests on ten networks' cells, more k-points moved the value at 300 K by 1% or less, and the Born charges' forces by up to 3%. Twice the atoms raised silicon's by 11%. VASP's force constants, with our own sum, agreed within about 1% in one cell.", "cautions": ["Some of these results are doubtful; see the notes after them."], "at_300_k_w_per_m_k": 0.814, "its_standard_error_over_the_cells": 0.008, "by_cell_at_300_k_w_per_m_k": {"1": 0.818, "2": 0.793, "3": 0.807, "4": 0.793, "5": 0.829, "6": 0.845}, "thermal_diffusivity_at_300_k_mm2_per_s": 0.46, "by_temperature_w_per_m_k": {"100 K": 0.433, "150 K": 0.603, "200 K": 0.707, "250 K": 0.772, "300 K": 0.814, "400 K": 0.863, "500 K": 0.889, "600 K": 0.904}, "notes_on_the_results": {"cautions": ["In cell 5, halving or doubling the Gaussian changes the value at 300 K by 10%.", "In every cell, halving or doubling the Gaussian changes the value at 100 K by 14 to 18%."]}}, "minimum_thermal_conductivity": {"method": "Cahill and Pohl's formula, for comparison, with the speeds of sound from Voigt's averages of VASP's r²SCAN+rVV10 elastic constants. For those a learned potential proposed how the ions follow a strain.", "known_error": "For 17 films, the value at 300 K was a median 0.75 of the measured one, and 0.55 to 1.5 for eight in ten. It told them apart no better than one constant does.", "longitudinal_and_transverse_speeds_km_per_s": [8.33, 4.87], "at_300_k_w_per_m_k": 1.2, "at_high_temperature_w_per_m_k": 1.5}, "thermodynamics": {"method": "Our harmonic sums over the same r²SCAN+rVV10 modes of our DFT code, at constant volume.", "known_error": "They weren't checked against measurements. They leave out anharmonicity, expansion, the glass transition and the configurational entropy.", "heat_capacity_j_per_g_k": {"100 K": 0.249, "150 K": 0.414, "200 K": 0.545, "250 K": 0.644, "300 K": 0.718, "400 K": 0.816, "500 K": 0.875, "600 K": 0.911}, "vibrational_entropy_at_300_k_j_per_k_and_mole_of_atoms": 16.3, "zero_point_energy_mev_per_atom": 78.2}, "vibrations": {"method": "Our sums over the same harmonic r²SCAN+rVV10 modes and Allen–Feldman diffusivities of our DFT code, with the cells pooled. A participation ratio is 1 where all atoms share a mode's energy equally.", "known_error": "They weren't checked against measurements. In four cells of various glasses, VASP's wavenumbers agreed within about 5 cm⁻¹ (root mean square). So small a cell describes the lowest band poorly, and overstates a localised mode's participation ratio.", "columns": ["per cent of the modes", "their mean diffusivity in mm²/s", "per cent of the conductivity at 300 K", "their mean participation ratio at Γ", "per cent of the infrared intensity at Γ, by the Born charges of cells 1 and 3"], "by_wavenumber_per_cm": {"0 to 100": [2.7, 1.893, 15.3, 0.25, 0.3], "100 to 200": [18.5, 0.633, 34.2, 0.45, 0.8], "200 to 300": [14.0, 0.604, 22.9, 0.5, 1.3], "300 to 400": [17.0, 0.411, 17.0, 0.47, 3.5], "400 to 500": [18.7, 0.194, 7.7, 0.36, 6.0], "500 to 600": [10.1, 0.105, 1.9, 0.22, 3.6], "600 to 700": [3.4, 0.06, 0.3, 0.15, 2.3], "700 to 800": [3.8, 0.031, 0.1, 0.06, 16.5], "800 to 900": [6.9, 0.063, 0.4, 0.1, 46.8], "900 to 1000": [4.0, 0.044, 0.1, 0.09, 17.2], "1000 to 1100": [0.9, 0.013, 0.0, 0.05, 1.6]}}, "run_times": ["r²SCAN+rVV10 relaxation, perturbation theory with a field and Allen–Feldman sums in our DFT code, 2 runs (100 atoms): 729 to 759 s each on 16 vCPUs (AMD EPYC).", "r²SCAN+rVV10 relaxation, perturbation theory and Allen–Feldman sums in our DFT code, 4 runs (100 atoms): 569 to 789 s each on 16 vCPUs (AMD EPYC)."]}